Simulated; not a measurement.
{"formula": "Cd2Ta2O7", "space_group": "Fd-3m", "property": "phonon spectrum", "method": {"name": "harmonic phonons by finite displacements in r²SCAN", "program": "The DFT code for the forces and phonopy 4.13 for the interpolation, with our own scripts for the force constants and sums", "known_error": "In our tests of r²SCAN on insulators without moments, the highest optical frequency at Γ, without any longitudinal shift, was typically 1.3% from the measured one (91 crystals) and the entropy at 298 K 1.2% (62), with nine in ten within about 6 and 4%, but one soft polar mode was 30% too low."}, "notes": ["The force constants are from frozen waves at 3 distinct wavevectors, on a superlattice that is at least 14 Å across.", "The LO–TO splitting is from Born charges and ε∞ found by perturbation theory with r²SCAN.", "The sums over the modes are given whether or not the crystal survives to each temperature, and leave out anharmonicity and thermal expansion.", "An instability between the calculated wavevectors could be missed, as could a weak one to a uniform strain.", "The Debye temperature is that of a Debye spectrum with the same mean frequency, and can lie far from the usual one, which rests on the sound waves.", "The dispersion's lines are in the reciprocal axes of the conventional cell, and run from Γ up to the wave that doubles the primitive cell. A point with * is interpolated, which is least sure for the lowest branches, and can make a real mode imaginary. At ζ = 0 the longitudinal modes have their shift for that direction.", "The values leave out spin–orbit coupling.", "The remaining notes are on the crystal's structure and ground state.", "The gap in r²SCAN is typically 20 to 30% too narrow, by our tests."], "values": {"has_imaginary_modes": false, "highest_frequency_cm-1": 927, "optical_frequencies_at_gamma_cm-1": [42, 42, 42, 65, 65, 65, 65, 65, 65, 69, 69, 78, 78, 78, 126, 126, 126, 131, 131, 196, 215, 215, 215, 217, 217, 217, 243, 243, 243, 266, 289, 289, 289, 311, 311, 311, 326, 326, 338, 338, 338, 364, 396, 396, 396, 398, 398, 461, 461, 461, 512, 545, 545, 545, 609, 609, 609, 675, 675, 675, 921, 921, 921], "frequencies_at_zone_boundary_cm-1": {"X": [33, 33, 59, 59, 61, 61, 63, 63, 80, 80, 90, 90, 104, 104, 131, 131, 131, 131, 141, 141, 153, 153, 156, 156, 206, 206, 220, 220, 230, 230, 243, 243, 261, 261, 298, 298, 327, 327, 329, 329, 341, 341, 364, 364, 387, 387, 410, 410, 441, 441, 445, 445, 482, 482, 524, 524, 642, 642, 647, 647, 670, 670, 858, 858, 920, 920], "L": [44, 44, 50, 52, 52, 59, 67, 67, 76, 76, 84, 103, 103, 107, 107, 118, 125, 132, 132, 141, 146, 146, 160, 160, 175, 187, 226, 226, 247, 252, 252, 262, 263, 275, 275, 275, 312, 312, 331, 331, 346, 346, 358, 370, 397, 400, 400, 412, 412, 430, 442, 442, 486, 496, 531, 531, 608, 646, 646, 661, 661, 676, 798, 904, 920, 920]}, "dispersion_cm-1": {"(ζ, 0, 0)": {"ζ = 0": [0, 0, 0, 42, 42, 42, 65, 65, 65, 65, 65, 66, 69, 69, 78, 78, 111, 126, 126, 131, 131, 196, 207, 215, 215, 215, 217, 217, 217, 243, 243, 247, 266, 289, 289, 289, 311, 311, 326, 326, 338, 338, 338, 364, 392, 396, 396, 398, 398, 452, 461, 461, 461, 512, 545, 545, 609, 609, 609, 675, 675, 675, 752, 921, 921, 921], "ζ = 1/2*": [34, 34, 52, 57, 57, 64, 64, 67, 73, 81, 92, 92, 96, 96, 100, 102, 124, 125, 125, 125, 129, 157, 157, 183, 207, 213, 217, 228, 236, 236, 249, 267, 274, 274, 287, 287, 312, 312, 322, 325, 339, 350, 350, 378, 380, 388, 400, 400, 418, 450, 454, 454, 465, 504, 536, 536, 621, 623, 623, 667, 675, 675, 783, 910, 920, 920], "ζ = 1": [33, 33, 59, 59, 61, 61, 63, 63, 80, 80, 90, 90, 104, 104, 131, 131, 131, 131, 141, 141, 153, 153, 156, 156, 206, 206, 220, 220, 230, 230, 243, 243, 261, 261, 298, 298, 327, 327, 329, 329, 341, 341, 364, 364, 387, 387, 410, 410, 441, 441, 445, 445, 482, 482, 524, 524, 642, 642, 647, 647, 670, 670, 858, 858, 920, 920]}, "(ζ, ζ, 0)": {"ζ = 0": [0, 0, 0, 42, 42, 42, 65, 65, 65, 65, 65, 66, 69, 69, 78, 78, 111, 126, 126, 131, 131, 196, 207, 215, 215, 215, 217, 217, 217, 243, 243, 247, 266, 289, 289, 289, 311, 311, 326, 326, 338, 338, 338, 364, 392, 396, 396, 398, 398, 452, 461, 461, 461, 512, 545, 545, 609, 609, 609, 675, 675, 675, 752, 921, 921, 921], "ζ = 1/2*": [45, 51, 53, 61, 62, 63, 68, 69, 81, 90, 92, 96, 98, 100, 105, 113, 120, 130, 133, 140, 144, 147, 174, 175, 178, 197, 213, 232, 240, 247, 252, 255, 268, 272, 279, 279, 314, 319, 321, 329, 337, 349, 355, 387, 392, 399, 400, 405, 406, 425, 449, 466, 468, 498, 531, 536, 616, 631, 642, 661, 671, 672, 802, 894, 921, 925], "ζ = 1": [33, 33, 59, 59, 61, 61, 63, 63, 80, 80, 90, 90, 104, 104, 131, 131, 131, 131, 141, 141, 153, 153, 156, 156, 206, 206, 220, 220, 230, 230, 243, 243, 261, 261, 298, 298, 327, 327, 329, 329, 341, 341, 364, 364, 387, 387, 410, 410, 441, 441, 445, 445, 482, 482, 524, 524, 642, 642, 647, 647, 670, 670, 858, 858, 920, 920]}, "(ζ, ζ, ζ)": {"ζ = 0": [0, 0, 0, 42, 42, 42, 65, 65, 65, 65, 65, 66, 69, 69, 78, 78, 111, 126, 126, 131, 131, 196, 207, 215, 215, 215, 217, 217, 217, 243, 243, 247, 266, 289, 289, 289, 311, 311, 326, 326, 338, 338, 338, 364, 392, 396, 396, 398, 398, 452, 461, 461, 461, 512, 545, 545, 609, 609, 609, 675, 675, 675, 752, 921, 921, 921], "ζ = 1/4*": [33, 33, 46, 54, 54, 63, 66, 66, 68, 73, 73, 91, 91, 94, 99, 99, 119, 125, 125, 130, 130, 154, 179, 179, 187, 201, 228, 228, 251, 256, 260, 261, 261, 275, 275, 280, 311, 311, 332, 332, 337, 337, 343, 379, 386, 398, 398, 400, 400, 442, 455, 455, 472, 507, 538, 538, 608, 624, 624, 672, 672, 675, 773, 914, 921, 921], "ζ = 1/2": [44, 44, 50, 52, 52, 59, 67, 67, 76, 76, 84, 103, 103, 107, 107, 118, 125, 132, 132, 141, 146, 146, 160, 160, 175, 187, 226, 226, 247, 252, 252, 262, 263, 275, 275, 275, 312, 312, 331, 331, 346, 346, 358, 370, 397, 400, 400, 412, 412, 430, 442, 442, 486, 496, 531, 531, 608, 646, 646, 661, 661, 676, 798, 904, 920, 920]}}, "density_of_states": {"bin_width_cm-1": 50, "percent_of_modes": [2, 17, 12, 6, 8, 8, 9, 7, 7, 5, 3, 0, 4, 5, 0, 1, 1, 1, 4]}, "mean_frequency_cm-1": 316, "mean_frequency_by_element_cm-1": {"Cd": 98, "Ta": 173, "O": 419}, "debye_temperature_of_the_mean_frequency_K": 606, "widest_gap_cm-1": 76, "branch_groups": [{"branches": 54, "range_cm-1": [0, 512], "kinetic_energy_percent": {"O": 56, "Cd": 22, "Ta": 22}}, {"branches": 2, "range_cm-1": [524, 545], "kinetic_energy_percent": {"O": 97}}, {"branches": 6, "range_cm-1": [608, 676], "kinetic_energy_percent": {"O": 100}}, {"branches": 4, "range_cm-1": [752, 927], "kinetic_energy_percent": {"O": 98}}], "zero_point_energy_meV_per_atom": 58.7, "vibrational_free_energy_meV_per_atom": {"50 K": 58, "100 K": 55, "200 K": 42, "298 K": 20, "600 K": -84, "1000 K": -278}, "vibrational_entropy_J_per_K_mol_atoms": {"50 K": 3.0, "100 K": 8.3, "200 K": 17.6, "298 K": 24.9, "600 K": 40.2, "1000 K": 52.4}, "isochoric_heat_capacity_J_per_K_mol_atoms": {"50 K": 5.2, "100 K": 10.3, "200 K": 16.7, "298 K": 19.9, "600 K": 23.3, "1000 K": 24.3}, "isochoric_specific_heat_at_298_K_J_per_g_K": 0.314, "mean_on_site_force_constant_N_per_m": {"Cd": 93, "Ta": 469, "O": 210}, "rms_displacement_along_one_axis_at_298_K_Å": {"Cd": 0.11, "Ta": 0.068, "O": 0.093}, "rms_displacement_along_one_axis_at_0_K_Å": {"Cd": 0.044, "Ta": 0.029, "O": 0.059}}, "structure": {"origin_choice": 2, "cell": {"a": 10.391}, "sites": [["Cd", "16c", 0, 0, 0], ["Ta", "16d", 0.5, 0.5, 0.5], ["O", "8a", 0.125, 0.125, 0.125], ["O", "48f", 0.4321, 0.125, 0.125]], "relaxed_in": "r²SCAN", "starting_structure": "a measured one from the Crystallography Open Database"}, "ground_state": {"method": "r²SCAN", "program": "dft", "energy_above_hull_meV_per_atom": 0, "magnetic_order": "none"}, "notes_on_the_results": {"notes": ["The optical frequencies at Γ are without the shift of the longitudinal modes, which takes none above the highest.", "The zone's boundary is listed only where a wave doubles the cell. The softest mode there has 56% of its kinetic energy on Ta and 40% on O. O moves furthest."]}, "run_times": {"this_property": ["r²SCAN single point, 19 runs: from 11 s (22 atoms, 4×4×4 k-mesh) to 2.8 min (44 atoms, 32 k-points) on 4 vCPUs, summing to 23 min.", "r²SCAN single point (44 atoms, 32 k-points): 18 s on 16 vCPUs (AMD EPYC).", "r²SCAN DFPT permittivity and Born charges with their ground state (22 atoms, 3×3×3 k-mesh, further k-points of its own for the field's response): 39 s on 4 vCPUs (Intel Xeon 6975P-C).", "phonopy, phonon spectrum and thermal properties from given force constants (22 atoms): 3 s on 4 vCPUs (AMD EPYC).", "phonopy, phonon density of states from given force constants (22 atoms): 2 s on 4 vCPUs (AMD EPYC).", "phonopy, phonon dispersion from given force constants (22 atoms): 2 s on 4 vCPUs (Intel Xeon).", "Together these used 1.7 vCPU-hours."]}}